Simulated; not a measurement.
{"formula": "Co3Ni", "space_group": "Pmmn", "property": "Bader charges", "method": {"name": "r²SCAN, with Bader's analysis of the density", "program": "our DFT code", "known_error": "In our tests on over 100 crystals, our DFT code's and VASP's mean charges of an element differed by 0.01 e in the median, and by about 0.3 e at most, in perchlorates, where our DFT code's match a calculation with all the electrons."}, "notes": ["A Bader charge is not an oxidation state: in a salt it's usually smaller, and in an alloy it also counts how the atoms share the space.", "Our own script averages the atoms' charges, and gives any maximum of the density on a bond between two like atoms of a non-metal or metalloid to those atoms.", "Electrons between the atoms, as in an electride, count as an atom's unless the density has a maximum there.", "The remaining notes are on the crystal's structure and ground state.", "r²SCAN puts the magnetic metals Cr, Fe and Co too low in energy beside many of their compounds, so one that has been made can seem unstable, most of all where that element is among its competing phases.", "r²SCAN can give a metal moments that are too large, or that the real one lacks, and can choose the wrong order."], "caution": "The crystal's structure or ground state is in some doubt; see the notes after the results.", "values": {"mean_charges_e": {"Co": 0.07, "Ni": -0.2}, "mean_basin_volumes_Å3": {"Co": 10.5, "Ni": 10.8}}, "structure": {"origin_choice": 2, "cell": {"a": 3.999, "b": 4.961, "c": 4.271}, "sites": [["Co", "2a", 0.25, 0.25, 0.17], ["Co", "4e", 0.25, 0.502, 0.6671], ["Ni", "2b", 0.25, 0.75, 0.1691]], "relaxed_in": "r²SCAN", "starting_structure": "a calculated one from the Alexandria database"}, "ground_state": {"method": "r²SCAN", "program": "our DFT code", "energy_above_hull_meV_per_atom": 6, "magnetic_order": "ferromagnetic"}, "notes_on_the_results": {"notes": ["The remaining notes are on the crystal's structure and ground state.", "The crystal lies 6 meV per atom above another structure of this formula, one from the Materials Project in space group P6_3/mmc."]}, "run_times": {"this_property": ["Our DFT code, r²SCAN single point with Bader charges (8 atoms, 1,008 k-points, spin-polarised): 41 s on 16 vCPUs (AMD EPYC)."]}}